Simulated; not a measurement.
{"material": "amorphous Hf₀.₆Ta₀.₄O₂.₂ on 4H-SiC", "family": "amorphous insulators on GaN and silicon carbide", "design": {"channel": "4H-SiC", "host": "Hf", "guest": "Ta", "share": 0.4, "nitrogen": 0}, "what": "one cell of amorphous Hf₀.₆Ta₀.₄O₂.₂", "formula": "Hf18Ta12O66", "method": "Quenched from the melt with the learned potential PET-MAD, which also gave the vibrations, and relaxed with its cell in r²SCAN (our DFT code). The gap with vibrations is from one snapshot, so its difference from the gap at rest is noisy. A gap is at Γ. It passes over one filled level for every 20 anions, and up to as many empty ones that are spread over fewer than ten atoms. The optical permittivity is from r²SCAN in VASP.", "check_against_measurements": {"summary": "Barriers for holes were compared with 18 photoemission values from three groups, mostly of simple oxides on GaN. A change of insulator within one group's values was 0.63 eV off, against 1.03 eV for predicting no change, but among the metal oxides alone it was hardly better than predicting no change. Barriers for electrons failed the same check (1.6 eV off, no better than no change), and oxynitrides, the interface's own dipole and the other properties are unchecked.", "properties": {"barrier for holes": {"bar": "missed, with an error in a change of 0.63 eV, where 0.5 was allowed and predicting no change gives 1.03", "least_change_taken_as_resolved": "0.65 eV"}}, "failed": {"barrier for electrons": "an error in a change of 1.63 eV, against a bar of 0.50 and 1.60 for predicting no change"}}, "known_limit": "Against 12 measured cases on GaN and SiC, ten of this method's conduction edges were within about 0.8 eV, as often high as low. MgO's was about 3 eV too low, and that of an oxide of Al and Ti 1.5 eV too high. So a change in the barrier for electrons between insulators was no better than predicting none.", "caveats": ["By our own rule, a cell is partly crystallised if its cations' strongest Bragg peak is over half a perfect crystal's. Glassy ones have 0.15 to 0.4 of it, and some lie between.", "The hybrid's gaps of these glasses can miss those of real films by about 2 eV either way. Silica's is 9.9 eV against a measured 8.9 (Afanas'ev and Stesmans, 2000), and MgO's barriers on GaN are 2.3 eV for holes and 0.1 for electrons, against a measured 1.2 and 2.8 (Supardan and colleagues, 2019)."], "quench_ps": 13.8, "partly_crystallised": false, "density_g_cm3": 7.909, "optical_permittivity_zz": 3.935, "gap_ev": {"r2scan": 4.36, "hse06": 5.263, "dielectric_dependent_pbe0": 6.074, "dielectric_dependent_pbe0_with_vibrations": 6.128}, "cations": {"Hf": {"anions_around": 6.278, "median_bond_angstrom": 2.104}, "Ta": {"anions_around": 5.917, "median_bond_angstrom": 1.994}}, "largest_force_left_ev_angstrom": 0.033, "structure_from_learned_potential": {"lattice_angstrom": [[11.062, 0.0, 0.0], [0.0, 11.062, 0.0], [0.0, 0.0, 11.062]], "sites_fractional": [["Hf", 0.3421, 0.7042, 0.4087], ["O", 0.8903, 0.2006, 0.946], ["O", 0.2052, 0.8352, 0.0652], ["O", 0.2555, 0.3117, 0.9674], ["Hf", 0.4417, 0.214, 0.3123], ["Ta", 0.2145, 0.6846, 0.1425], ["Ta", 0.7463, 0.3325, 0.3002], ["Hf", 0.196, 0.474, 0.8836], ["O", 0.7073, 0.8407, 0.7834], ["O", 0.8637, 0.0538, 0.5183], ["O", 0.5778, 0.9946, 0.6351], ["Ta", 0.1767, 0.5837, 0.5919], ["O", 0.3665, 0.6422, 0.2251], ["O", 0.3583, 0.9723, 0.6706], ["O", 0.0966, 0.8441, 0.7846], ["Ta", 0.7679, 0.6478, 0.7138], ["Ta", 0.2017, 0.1918, 0.8433], ["O", 0.2259, 0.5527, 0.4098], ["Hf", 0.1446, 0.3761, 0.4153], ["O", 0.6352, 0.7625, 0.0611], ["O", 0.8619, 0.7767, 0.6426], ["O", 0.4522, 0.9116, 0.0757], ["O", 0.4717, 0.3711, 0.4218], ["O", 0.104, 0.0855, 0.7431], ["O", 0.5332, 0.2214, 0.7123], ["Hf", 0.1936, 0.9033, 0.648], ["O", 0.3149, 0.2119, 0.7238], ["O", 0.1026, 0.0079, 0.5284], ["Ta", 0.1369, 0.9236, 0.3677], ["Hf", 0.2924, 0.9953, 0.0704], ["Hf", 0.7509, 0.9324, 0.6208], ["O", 0.0925, 0.3232, 0.8067], ["O", 0.8255, 0.5998, 0.1271], ["O", 0.4876, 0.8181, 0.3588], ["Hf", 0.9551, 0.4769, 0.1661], ["Hf", 0.4173, 0.3168, 0.5923], ["O", 0.1853, 0.0134, 0.2405], ["Hf", 0.2328, 0.28, 0.1487], ["O", 0.8272, 0.3413, 0.1554], ["O", 0.3637, 0.3837, 0.1911], ["Hf", 0.4634, 0.6109, 0.7397], ["O", 0.0277, 0.2565, 0.511], ["O", 0.195, 0.7757, 0.3067], ["O", 0.5125, 0.0385, 0.305], ["O", 0.2538, 0.4011, 0.5747], ["O", 0.7597, 0.4417, 0.9416], ["Ta", 0.9605, 0.0852, 0.042], ["O", 0.3555, 0.4849, 0.8024], ["O", 0.8575, 0.6815, 0.866], ["O", 0.6112, 0.6649, 0.6212], ["O", 0.2446, 0.5824, 0.0136], ["O", 0.9238, 0.934, 0.984], ["Ta", 0.9773, 0.1293, 0.6229], ["O", 0.5834, 0.3032, 0.2349], ["Ta", 0.464, 0.0793, 0.7613], ["Hf", 0.9263, 0.8458, 0.8247], ["O", 0.5308, 0.4553, 0.6354], ["O", 0.3026, 0.8963, 0.4654], ["O", 0.8829, 0.005, 0.731], ["O", 0.5614, 0.0144, 0.8804], ["O", 0.3228, 0.0642, 0.8994], ["O", 0.6296, 0.6274, 0.8457], ["O", 0.8536, 0.4876, 0.7268], ["O", 0.7143, 0.3552, 0.4952], ["O", 0.6696, 0.4974, 0.323], ["Ta", 0.7041, 0.5858, 0.0131], ["O", 0.0989, 0.3717, 0.2299], ["Hf", 0.4923, 0.4916, 0.2515], ["Hf", 0.5669, 0.8787, 0.2094], ["Hf", 0.5707, 0.8344, 0.907], ["O", 0.495, 0.5977, 0.4114], ["Hf", 0.8827, 0.4026, 0.5551], ["O", 0.5715, 0.5276, 0.0936], ["O", 0.902, 0.4142, 0.3599], ["O", 0.0673, 0.6205, 0.1837], ["Ta", 0.8186, 0.0082, 0.3369], ["O", 0.2562, 0.2498, 0.3477], ["O", 0.9229, 0.092, 0.201], ["Ta", 0.6234, 0.5157, 0.4983], ["O", 0.8867, 0.2596, 0.6922], ["O", 0.6967, 0.924, 0.4424], ["O", 0.1287, 0.5792, 0.7531], ["O", 0.0387, 0.4977, 0.5348], ["O", 0.4323, 0.1503, 0.4915], ["O", 0.1305, 0.1206, 0.0217], ["Hf", 0.4774, 0.9728, 0.4766], ["O", 0.1431, 0.7494, 0.5535], ["O", 0.0147, 0.4457, 0.9903], ["Hf", 0.9032, 0.3672, 0.8655], ["O", 0.7569, 0.1667, 0.3459], ["O", 0.3489, 0.6548, 0.5982], ["O", 0.4303, 0.7638, 0.8304], ["O", 0.3571, 0.1456, 0.1529], ["O", 0.7328, 0.942, 0.2077], ["O", 0.7858, 0.5692, 0.5399], ["O", 0.9675, 0.9122, 0.3483]]}, "structure_after_r2scan": {"lattice_angstrom": [[11.192, 0.076, 0.334], [0.076, 11.033, -0.0], [0.334, -0.0, 10.961]], "sites_fractional": [["Hf", 0.3441, 0.704, 0.4105], ["O", 0.8937, 0.2018, 0.9455], ["O", 0.2236, 0.8251, 0.062], ["O", 0.243, 0.3013, 0.9675], ["Hf", 0.4476, 0.217, 0.3089], ["Ta", 0.2218, 0.6783, 0.1452], ["Ta", 0.7506, 0.3288, 0.3025], ["Hf", 0.1901, 0.4687, 0.8886], ["O", 0.6941, 0.8357, 0.7744], ["O", 0.861, 0.0605, 0.5155], ["O", 0.5752, 0.9952, 0.6201], ["Ta", 0.1729, 0.5854, 0.5991], ["O", 0.3722, 0.6394, 0.2265], ["O", 0.3567, 0.9692, 0.663], ["O", 0.0889, 0.8444, 0.7856], ["Ta", 0.7572, 0.6492, 0.7124], ["Ta", 0.1918, 0.1839, 0.842], ["O", 0.2307, 0.5544, 0.4142], ["Hf", 0.1495, 0.38, 0.42], ["O", 0.6446, 0.7738, 0.0574], ["O", 0.8619, 0.7739, 0.6445], ["O", 0.4561, 0.914, 0.0777], ["O", 0.4736, 0.3709, 0.4225], ["O", 0.0989, 0.0839, 0.7355], ["O", 0.5272, 0.2229, 0.7121], ["Hf", 0.1886, 0.9089, 0.6467], ["O", 0.3103, 0.205, 0.7201], ["O", 0.0954, 0.0062, 0.5246], ["Ta", 0.1329, 0.9187, 0.3654], ["Hf", 0.2943, 0.995, 0.0685], ["Hf", 0.7495, 0.9315, 0.6159], ["O", 0.0939, 0.3217, 0.8048], ["O", 0.8293, 0.6024, 0.1332], ["O", 0.491, 0.8221, 0.3616], ["Hf", 0.9604, 0.4833, 0.1766], ["Hf", 0.413, 0.3202, 0.5961], ["O", 0.1843, 0.0102, 0.2369], ["Hf", 0.2493, 0.2947, 0.1515], ["O", 0.8448, 0.3383, 0.1601], ["O", 0.3861, 0.3814, 0.1867], ["Hf", 0.4574, 0.6109, 0.7432], ["O", 0.0265, 0.2578, 0.5077], ["O", 0.201, 0.7714, 0.3083], ["O", 0.5151, 0.0416, 0.3049], ["O", 0.2502, 0.4023, 0.5787], ["O", 0.7635, 0.4455, 0.9501], ["Ta", 0.9553, 0.0792, 0.0373], ["O", 0.3497, 0.4793, 0.7984], ["O", 0.8391, 0.6841, 0.8742], ["O", 0.6051, 0.6664, 0.6194], ["O", 0.2497, 0.5565, 0.028], ["O", 0.9071, 0.9316, 0.9814], ["Ta", 0.9714, 0.129, 0.6203], ["O", 0.596, 0.3034, 0.233], ["Ta", 0.4613, 0.0776, 0.7554], ["Hf", 0.9184, 0.8442, 0.8212], ["O", 0.5275, 0.456, 0.6351], ["O", 0.2946, 0.8967, 0.4638], ["O", 0.8773, 0.002, 0.7285], ["O", 0.5563, 0.0109, 0.87], ["O", 0.3236, 0.0625, 0.8945], ["O", 0.6218, 0.6245, 0.8456], ["O", 0.8511, 0.4932, 0.7291], ["O", 0.7167, 0.3573, 0.4973], ["O", 0.6748, 0.4961, 0.3223], ["Ta", 0.7213, 0.6, 0.0132], ["O", 0.1127, 0.3888, 0.2343], ["Hf", 0.5039, 0.4947, 0.2509], ["Hf", 0.572, 0.8854, 0.2077], ["Hf", 0.5603, 0.8319, 0.9099], ["O", 0.4974, 0.5997, 0.4125], ["Hf", 0.8809, 0.4064, 0.5561], ["O", 0.5823, 0.5458, 0.0965], ["O", 0.9029, 0.4208, 0.3609], ["O", 0.0668, 0.6311, 0.1847], ["Ta", 0.8226, 0.0041, 0.3328], ["O", 0.2623, 0.2557, 0.3461], ["O", 0.9337, 0.0894, 0.2025], ["Ta", 0.6234, 0.5185, 0.4984], ["O", 0.8853, 0.2633, 0.6959], ["O", 0.7218, 0.902, 0.4393], ["O", 0.1228, 0.5797, 0.764], ["O", 0.0383, 0.5005, 0.5415], ["O", 0.4238, 0.1544, 0.4909], ["O", 0.1232, 0.0936, 0.0031], ["Hf", 0.4617, 0.9753, 0.4793], ["O", 0.1404, 0.7504, 0.5575], ["O", 0.0134, 0.4496, 0.9914], ["Hf", 0.9048, 0.3701, 0.8688], ["O", 0.7542, 0.1623, 0.3473], ["O", 0.3437, 0.6554, 0.6036], ["O", 0.4221, 0.7609, 0.8404], ["O", 0.3566, 0.1449, 0.1504], ["O", 0.7354, 0.9513, 0.2032], ["O", 0.7826, 0.5709, 0.5402], ["O", 0.9696, 0.9041, 0.3444]]}, "run_times": ["r²SCAN and HSE06 on the channel's crystal in our DFT code (8 atoms): 8 s on 16 vCPUs (Intel Xeon).", "melt, quench and vibrations of the glass with PET-MAD, 6 runs (96 atoms): 2,324 to 2,488 s each on 4 vCPUs (AMD EPYC).", "r²SCAN relaxation of the glass in our DFT code, 6 runs (96 atoms): 133 to 468 s each on 16 vCPUs (AMD EPYC, Intel Xeon).", "levels of the glass in our DFT code, once with HSE06 and twice with dielectric-dependent PBE0, 6 runs (96 atoms): 323 to 641 s each on 16 vCPUs (AMD EPYC, Intel Xeon).", "melt and quench of the insulator on the channel with PET-MAD, 10 runs (276 atoms): 741 to 1,582 s each on 16 vCPUs (AMD EPYC, Intel Xeon).", "r²SCAN relaxation of the stack in our DFT code, 10 runs (372 atoms): 220 to 579 s each on 16 vCPUs (AMD EPYC, Intel Xeon)."]}